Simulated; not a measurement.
{"formula": "Ag6SF5", "space_group": "C2/m", "property": "relaxed structure and formation energy", "method": {"name": "r²SCAN", "program": "dft", "known_error": "On oxides and halides in our tests, it missed measured formation enthalpies by 0.07 eV per atom and volumes by 1% on average. Its competing phases and elements may have used any of our builds. Put on one zero, their energies agreed within 0.13 meV per atom in nine of ten, but about one magnetic run in fifty ended in another state."}, "notes": ["A learned potential took the relaxation's first steps, and DFT finished it. No distortion of lower symmetry was looked for, except any that an order of spins or orbitals brings, so the crystal may be unstable against one.", "The hull is built from a list of measured and predicted phases of these elements, in the same method. Most of those were relaxed by a learned potential and then loosely by DFT, which in a few left the potential's cell as it was.", "In our tests the cohesive energies of 22 transition metals missed by 0.4 eV per atom on average, and a compound carries its elements' errors in proportion.", "The states at the Fermi level are averaged over about 0.1 eV.", "A label such as Ag1 counts that element's sites, in the structure's order.", "The formation energy is relative to fcc Ag, orthorhombic S₈ and F₂ molecules.", "Our list of phases has no other structure of this formula, so none was compared."], "values": {"formation_energy_eV_per_atom": -1.0, "energy_above_hull_meV_per_atom": 17, "cohesive_energy_eV_per_atom": 3.05, "band_gap_eV": 0.0, "states_at_fermi_level_per_eV_per_atom": 0.55, "unenhanced_sommerfeld_coefficient_mJ_per_K2_per_mol_of_atoms": 1.29, "density_g_per_cm3": 7.13, "volume_Å3_per_atom": 15.04, "magnetic_order": "none", "dimensions_of_bonding": 3, "is_polar": false, "nearest_neighbours_Å": {"Ag–F": 2.29, "Ag–S": 2.45}, "neighbours": {"Ag1": "5 F (1 at 2.30, 2 at 2.57 and 2 at 2.81 Å), 1 S at 2.50 Å and 3 Ag (1 at 2.98 and 2 at 3.17 Å)", "Ag2": "5 F at 2.29 to 2.61 Å, 1 S at 2.45 Å and 3 Ag (2 at 3.17 and 1 at 3.23 Å) [AgF₅S octahedron, uneven bonds, angles 76 to 102°]", "S": "6 Ag (4 at 2.45 and 2 at 2.50 Å)", "F1": "6 Ag (2 at 2.30 and 4 at 2.57 Å)", "F2": "6 Ag (2 at 2.38, 2 at 2.57 and 2 at 2.61 Å)", "F3": "6 Ag (2 at 2.29, 2 at 2.46 and 2 at 2.81 Å)"}, "lowest_mixture_of_other_formulas": [{"formula": "Ag2F", "space_group": "P-3m1", "share_of_atoms": 0.477, "formation_energy_eV_per_atom": -0.847, "structure_is_from": "the Materials Project"}, {"formula": "Ag3SF2", "space_group": "Immm", "share_of_atoms": 0.364, "formation_energy_eV_per_atom": -0.845, "structure_is_from": "Alexandria"}, {"formula": "SF6", "space_group": "P-3m1", "share_of_atoms": 0.159, "formation_energy_eV_per_atom": -1.915, "structure_is_from": "the Materials Project"}], "energy_above_that_mixture_meV_per_atom": 17}, "structure": {"cell": {"a": 6.249, "b": 11.392, "c": 5.399, "beta": 110.13}, "sites": [["Ag", "4i", 0.2323, 0, 0.7047], ["Ag", "8j", 0.2385, 0.164, 0.2324], ["S", "2a", 0, 0, 0], ["F", "2d", 0, 0.5, 0.5], ["F", "4g", 0, 0.3459, 0], ["F", "4h", 0, 0.2086, 0.5]], "relaxed_in": "r²SCAN", "before_relaxation": {"source": "a calculated one from the Alexandria database", "space_group": "C2/m", "cell": {"a": 6.145, "b": 11.59, "c": 5.697, "beta": 108.57}, "sites": [["Ag", "4i", 0.232, 0, 0.7119], ["Ag", "8j", 0.2342, 0.1612, 0.2333], ["S", "2a", 0, 0, 0], ["F", "2d", 0, 0.5, 0.5], ["F", "4g", 0, 0.3443, 0], ["F", "4h", 0, 0.2148, 0.5]]}}, "notes_on_the_results": {"notes": ["Through its 1 S and 5 F, each Ag shares edges with 12 Ag, and corners with 6 Ag (Ag–F/S–Ag 156 to 180°).", "No lower state came from starting with parallel or opposed spins.", "Its Fermi level lies about 0.3 eV below a gap of about 0.3 eV, with 1 hole between them for every 12 atoms."]}, "run_times": {"relaxation_and_ground_state": ["The learned potential PET-MAD, first guess at the structure, which DFT may not use (12 atoms): 11 s on 4 vCPUs (AMD EPYC).", "r²SCAN single point, 2 runs (12 atoms): 19 s (240 k-points, light settings) and 21 s (48 k-points, spin-polarised) on 4 vCPUs (AMD EPYC).", "r²SCAN single point, 9 runs: from 8 s (12 atoms, 288 k-points, light settings) to 21 s (24 atoms, 120 k-points, spin-polarised, light settings) on 16 vCPUs (AMD EPYC), summing to 2.2 min.", "r²SCAN relaxation (12 atoms, 252 k-points, 7 steps): 19 s on 16 vCPUs (AMD EPYC).", "r²SCAN single point with band energies (12 atoms, 240 k-points, bands at 369 k-points): 20 s on 16 vCPUs (AMD EPYC).", "Together these used 49 vCPU-minutes."]}}